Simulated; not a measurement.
{"formula": "MnRhIr6", "space_group": "P4/mmm", "property": "electric field gradients and quadrupole couplings", "method": {"name": "r²SCAN", "program": "dft", "known_error": "These runs use the DFT code's usual PAW data, as the ground state did."}, "notes": ["The gradients are for atoms at rest. Vzz is the tensor's principal value of largest size. A coupling is the size of eQVzz/h, for the isotope's tabulated quadrupole moment Q (Stone, IAEA, INDC(NDS)-0833, 2021). A site's number counts its element's sites in the structure's order.", "Spin–orbit coupling is left out, which can move the gradients at and beside Ir. In our tests it moved some heavy elements' by next to nothing, and Bi's in Bi₂Se₃ by over half.", "The gradients are those of the magnetic state, whose order, uneven filling of the orbitals or slight distortion can give a site a gradient or an asymmetry that the structure's symmetry forbids. Where it makes a site's atoms differ, the largest is given. An NQR line leaves out the hyperfine field of that order, which would split it.", "The remaining notes are on the crystal's structure and ground state.", "r²SCAN can give a metal moments that are too large, or that the real one lacks, and can choose the wrong order."], "caution": "Some of these results are doubtful; see the notes after them.", "values": {"sites": {"Mn": {"Vzz_1e21_V_per_m2": -0.54, "asymmetry": 0.0, "isotope": "55Mn", "quadrupole_coupling_size_MHz": 4.3, "highest_NQR_line_MHz": 1.29}, "Rh": {"Vzz_1e21_V_per_m2": 0.53, "asymmetry": 0.0}, "Ir1": {"Vzz_1e21_V_per_m2": -8.61, "asymmetry": 0.0, "Vzz_axis": "along c", "isotope": "191Ir", "quadrupole_coupling_size_MHz": 170, "highest_NQR_line_MHz": 84.9}, "Ir2": {"Vzz_1e21_V_per_m2": -1.86, "asymmetry": 0.0, "Vzz_axis": "along c", "isotope": "191Ir", "quadrupole_coupling_size_MHz": 36.7, "highest_NQR_line_MHz": 18.3}, "Ir3": {"Vzz_1e21_V_per_m2": -5.22, "asymmetry": 0.05, "Vzz_axis": "at right angles to c", "isotope": "191Ir", "quadrupole_coupling_size_MHz": 103, "highest_NQR_line_MHz": 51.5}}}, "structure": {"cell": {"a": 3.826, "c": 7.654}, "sites": [["Mn", "1a", 0, 0, 0], ["Rh", "1b", 0, 0, 0.5], ["Ir", "1c", 0.5, 0.5, 0], ["Ir", "1d", 0.5, 0.5, 0.5], ["Ir", "4i", 0, 0.5, 0.2496]], "relaxed_in": "r²SCAN", "starting_structure": "a calculated one from the Alexandria database"}, "ground_state": {"method": "r²SCAN", "program": "dft", "energy_above_hull_meV_per_atom": 30, "magnetic_order": "antiferromagnetic"}, "notes_on_the_results": {"notes": ["At Ir3, a coarser mesh of k-points changes the gradient by 5%.", "By Löwdin's projections in the DFT code, Ir1's d orbitals hold 7.92 electrons, and dxy + dx²−y² − (dxz + dyz)/2 − dz² is +0.06, with z along the axis of Vzz; Ir2's d orbitals hold 7.89 electrons, and dxy + dx²−y² − (dxz + dyz)/2 − dz² is +0.01, with z along the axis of Vzz; Ir3's d orbitals hold 7.89 electrons, and dxy + dx²−y² − (dxz + dyz)/2 − dz² is +0.03, with z along the axis of Vzz. These counts move charge from anions to cations, so they compare only between sites with like neighbours, and to about 0.03 electron. A positive imbalance makes Vzz more positive, but uneven p orbitals, which aren't counted, often outweigh it.", "The gradient at Ir1, Ir2 and Ir3 is less sure than the known error says.", "At Mn and Rh, a coarser mesh of k-points may change the gradient by up to a quarter, or by 0.04 × 10²¹ V/m² where it is small."]}, "run_times": {"this_property": ["r²SCAN single point with electric field gradients (16 atoms, 864 k-points, spin-polarised): 56 s on 16 vCPUs (Intel Xeon).", "r²SCAN single point with electric field gradients on a coarser k-mesh as a check (16 atoms, 392 k-points, spin-polarised): 3.4 min on 4 vCPUs (Intel Xeon).", "r²SCAN single point (16 atoms, 392 k-points, spin-polarised): 37 s on 16 vCPUs (AMD EPYC).", "Together these used 38 vCPU-minutes."]}}